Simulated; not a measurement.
{"fragment": "SiH", "formula": "SiH", "covered_by": "F*, 24 in the cell, or 17.7 a nm²", "face": "Mo₃Si(110)", "about": "Part of a network of reactions for the thermal atomic layer deposition of Mo3Si on itself. The slab was cut from the crystal at rev-vdW-DF2's lattice (a = 4.891 Å), and is 6.7 Å thick, with its lowest 44% of atoms held and Si outermost. In rev-vdW-DF2 it had the lowest surface energy of 15 endings of 5 low-index faces that aren't polar, each in its smallest cell, at chemical potentials midway between those of the film's equilibria with its two neighbouring solids. In rev-vdW-DF2's tests of this slab with Cl, CO and an adatom, a finer k-mesh than the energies' moved an energy of adsorption by up to 0.008 eV (0.5%), a wider cell (where the site was the same) by 0.005 eV (0.3%), and more held layers by 0.05 eV (3.1%), where the percentages are of those energies' mean size.", "method": "Plane-wave PAW DFT in our DFT code. rev-vdW-DF2 made the structures and vibrations, from starts that learned potentials proposed, and r²SCAN+rVV10, optB88-vdW and RPBE are single points on those structures. optB88-vdW is close kin to rev-vdW-DF2, so their agreement shows little. RPBE has no dispersion, so it binds large fragments too weakly, to the slab and to each other. A star marks what is adsorbed. Energies are electronic, with no zero-point energy unless they say so. PET-MAD ran with D3 dispersion. The slab is Mo48Si24, with its lowest 32 atoms held, in a cell of 1.35 nm² by 22.5 Å, with a dipole correction. Its k-mesh is 2×2 shifted for structures and 3×3 shifted for energies, which are extrapolated from a Gaussian smearing of 0.2 eV. Each energy had a search for lower electronic states. rev-vdW-DF2's also tested for a magnet, and the other methods have spin only where it found one. In a bond or a structure the slab's atoms are marked (s) and the layer's (l), and z is from the slab's highest atom under the layer alone. Atoms count as bonded within 1.22 times the sum of their covalent radii plus 0.1 Å, and hollows of different stacking aren't told apart. Wavenumbers are with the slab held still, so by the reduced mass the stretch of a bond to one of its atoms is too low, by up to about half where that atom is much the lighter. The layer is held still too, so the stretch of a heavy atom's bond to one of its light atoms can be several times too low. The layer's copies are spectators, and whatever the equation names is added to them. Every structure has that same count, which stay whole on the slab but are arranged anew, and its energy is taken against the layer alone, as its own search arranged it, which needn't be the lowest way. What is added can squeeze the spectators into the rest of a small cell, which can cost more than on a wide face at this coverage. Only a metal atom that is added, bare or in a complex, may bond to spectators, and not if one of its ligands is their like. Any other bond to one counts as another species, and so as another step. Whether such a layer would form, or last at a process's temperature, isn't tested here.", "the_layer_alone_in_rev-vdW-DF2": {"copies_by_their_bonds": {"F to 1 Mo and 1 Si": 16, "F to 1 Si": 8}, "it_rebuilds_the_face": "It moves atoms of the slab by up to about 0.9 Å."}, "known_errors": ["Against 9 binding energies of H, O and small molecules on Ru, Rh and Ir, derived from measurements, the mean absolute error was 0.33 eV (29% of the mean size) in rev-vdW-DF2, 0.49 (43%) in r²SCAN+rVV10, 0.33 (29%) in optB88-vdW and 0.29 (25%) in RPBE. In rev-vdW-DF2, all of them were too strong. RPBE's error is mostly that of NH₃ and two alkanes, which it binds too weakly or not at all. In rev-vdW-DF2, 7 differences between them of over 0.2 eV (0.61 on average) were 25% off, and 100% had the right sign. So rev-vdW-DF2 missed our pass mark (0.2 eV and 25%, with differences under 50% off and 85% right in sign). Trends between faces are barely tested. No measured case had a halogen, a precursor or a large ligand, or was on Mo or a compound.", "That check is of clean faces. Among spectators only two values were checked, water's binding among O on Ru and CO's barrier to burning among O on Rh (with 0.44 of a layer, against the measured 0.5), and the mean absolute error was 0.18 eV (20% of the mean size) in rev-vdW-DF2, 0.33 (37%) in r²SCAN+rVV10, 0.18 (21%) in optB88-vdW and 0.27 (30%) in RPBE. These are too few for a pass.", "A lower arrangement may exist. A fragment that is no step's reactant has seldom had such a start.", "Of 161 random states and tops on covered faces, a search twice as long from another seed found one lower by over 0.1 eV for 29 (18%), by 1.12 eV at most, and only a higher one for 25. It found one for 1 of the 2 that had none.", "In 14 random cases with no spin in the narrower cells, VASP's r²SCAN+rVV10 gave the saddles' heights over their two ends within 0.008 eV of this program's on average (1.0% of their mean size), and 0.04 eV at worst."], "search": "The learned potential PET-MAD relaxed 120 starts, and then 64 changes to the lowest. One more had DFT's state on the clean face, held while the spectators settled. Some were set aside, as one of the slab's atoms left its site (62 starts); a spectator rose out of contact with the slab (34 starts); it bonded to a spectator (19 starts). Another learned potential relaxed the lowest again. DFT relaxed 6 of the proposed structures.", "reaction": "SiH4(g) → SiH* + 1.5 H2(g)", "its_energy_eV": {"covered": {"rev-vdW-DF2": 1.76, "r²SCAN+rVV10": 2.25, "optB88-vdW": 1.6, "RPBE": 1.94, "range": "0.65 eV, 34% of their mean size (0.65 eV without RPBE)", "signs": "agree"}, "clean": {"rev-vdW-DF2": -0.68, "r²SCAN+rVV10": -0.7, "optB88-vdW": -0.55, "RPBE": -0.39}}, "rise_from_the_clean_face_eV": {"rev-vdW-DF2": 2.44, "r²SCAN+rVV10": 2.95, "optB88-vdW": 2.15, "RPBE": 2.32, "range": "0.80 eV, 32% of their mean size (0.80 eV without RPBE)", "signs": "agree"}, "in_rev-vdW-DF2": {"bonded": "Si to 2 Mo and 2 Si", "bonded_on_the_clean_face": "Si to 2 Mo and 2 Si", "bonds_to_the_slab_Å": {"Si1–Mo(s)": [2.36, 2.59], "Si1–Si(s)": [2.6, 2.64]}, "own_bonds_Å": {"Si1–H2": 1.49}, "bader_charge_e": 0.21, "bader_charges_e": {"Si1": 0.76, "H2": -0.54}, "work_function_eV": {"the_layer_alone": 6.38, "with_it": 6.39}, "wavenumbers_cm-1": "219 233 354 483 620 2184", "to_the_nearest_spectators_Å": ["Si1–F(l) 2.60", "Si1–F(l) 2.66", "Si1–F(l) 2.75"], "structure_Å": "Si1 0.00 0.00 0.77; H2 0.20 -0.31 2.21; Mo(s) 0.46 -1.67 -1.16; Mo(s) -0.22 1.44 -1.10; Si(s) -1.98 -1.37 -0.23; Si(s) 2.24 0.97 -0.23; F(l) 1.16 -2.33 0.76; F(l) -2.65 0.03 0.56; F(l) -1.57 1.70 2.25"}, "doubts": ["Some of these results are doubtful; see the notes after them."], "notes_on_the_results": {"doubts": ["SiH*, with the layer, moves an atom of the slab by about 1.71 Å, so it doesn't simply lie on the face as that was cut.", "In rev-vdW-DF2 1 of 6 starts of SiH* didn't stay as they were. The lowest of those moved an atom of the surface by 2.2 Å, 0.68 eV below the given state, which may be short-lived.", "In rev-vdW-DF2 1 of 4 starts of SiH* on the clean face didn't stay as they were. The lowest of those became H* + Si*, 0.14 eV above the given state, which may be short-lived."]}, "run_times": ["a search for a fragment's layers with the learned potential PET-MAD (104 atoms): 5,550 s on 16 vCPUs (AMD EPYC).", "anneals by molecular dynamics, and relaxations with a learned potential, and not DFT (96 atoms): 98 s on one shared H100.", "relaxations with a learned potential, and not DFT, 2 runs (96 to 98 atoms): 2 to 4 s each on one shared H100.", "rev-vdW-DF2 relaxation of a slab in our DFT code, 11 runs (96 to 98 atoms): 95 to 572 s each on 16 vCPUs (AMD EPYC, Intel Xeon).", "rev-vdW-DF2 single point on a slab in our DFT code, with a search for lower electronic states, 3 runs (96 to 98 atoms): 34 to 813 s each on 16 vCPUs (AMD EPYC, Intel Xeon).", "a search for a fragment's poses with the learned potential PET-MAD (74 atoms): 130 s on 16 vCPUs (AMD EPYC).", "a search for a fragment's poses among spectators with the learned potential PET-MAD (98 atoms): 1,042 s on 16 vCPUs (AMD EPYC).", "a search for spectators' places around a held fragment with the learned potential PET-MAD (98 atoms): 403 s on 16 vCPUs (AMD EPYC).", "r²SCAN+rVV10 single point on a slab in our DFT code, with a search for lower electronic states, 2 runs (96 to 98 atoms): 256 to 480 s each on 16 vCPUs (AMD EPYC, Intel Xeon).", "optB88-vdW single point on a slab in our DFT code, with a search for lower electronic states, 2 runs (96 to 98 atoms): 79 to 85 s each on 16 vCPUs (AMD EPYC).", "RPBE single point on a slab in our DFT code, with a search for lower electronic states, 2 runs (96 to 98 atoms): 71 to 100 s each on 16 vCPUs (AMD EPYC, Intel Xeon).", "rev-vdW-DF2 force constants of an adsorbate by finite differences in our DFT code (98 atoms): 231 s on 16 vCPUs (Intel Xeon)."]}